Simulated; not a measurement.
{"formula": "Pb3ZrTi2O9", "space_group": "Pmm2", "property": "Bader charges", "method": {"name": "r²SCAN, with Bader's analysis of the density", "program": "our DFT code", "known_error": "In our tests on over 100 crystals, our DFT code's and VASP's mean charges of an element differed by 0.01 e in the median, and by about 0.3 e at most, in perchlorates, where our DFT code's match a calculation with all the electrons."}, "notes": ["Sites are numbered by element in the order of the structure's list, and are given only where an element's atoms differ by 0.05 e or more.", "A Bader charge is not an oxidation state: in a salt it's usually smaller, and in an alloy it also counts how the atoms share the space.", "Our own script averages the atoms' charges, and gives any maximum of the density on a bond between two like atoms of a non-metal or metalloid to those atoms.", "The values leave out spin–orbit coupling.", "The remaining notes are on the crystal's structure and ground state.", "The gap in r²SCAN is typically 20 to 30% too narrow, by our tests."], "values": {"mean_charges_e": {"Pb": 1.42, "Zr": 2.63, "Ti": 2.29, "O": -1.27}, "charges_of_unlike_sites_e": {"O1": -1.34, "O2": -1.27, "O3": -1.33, "O4": -1.28, "O5": -1.17, "O6": -1.3}, "mean_basin_volumes_Å3": {"Pb": 20.3, "Zr": 10.1, "Ti": 7.3, "O": 13.2}}, "structure": {"cell": {"a": 3.965, "b": 11.792, "c": 4.367}, "sites": [["Pb", "1a", 0, 0, 0], ["Pb", "2g", 0, 0.3251, 0.0011], ["Zr", "1d", 0.5, 0.5, 0.5586], ["Ti", "2h", 0.5, 0.1622, 0.5511], ["O", "1b", 0, 0.5, 0.6613], ["O", "1c", 0.5, 0, 0.6529], ["O", "1d", 0.5, 0.5, 0.1114], ["O", "2g", 0, 0.1625, 0.6438], ["O", "2h", 0.5, 0.163, 0.1517], ["O", "2h", 0.5, 0.3231, 0.6486]], "relaxed_in": "r²SCAN", "starting_structure": "a calculated one from the Materials Project"}, "ground_state": {"method": "r²SCAN", "program": "our DFT code", "energy_above_hull_meV_per_atom": 23, "magnetic_order": "none"}, "run_times": {"this_property": ["Our DFT code, r²SCAN single point with Bader charges (15 atoms, 196 k-points): 26 s on 4 vCPUs (AMD EPYC)."]}}